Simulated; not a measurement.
{"formula": "Sr3TeS2", "space_group": "P-3m1", "property": "Seebeck coefficient against doping and temperature", "of": {"carriers": "electrons"}, "method": {"name": "Boltzmann equation at a constant relaxation time, on HSE06's bands with spin–orbit coupling, as our own script fitted them to its levels and r²SCAN's", "program": "The DFT code and BoltzTraP2 26.3.1", "known_error": "In our only tests with gaps over 1 eV in r²SCAN, on three oxides and TiCoSb, whose gaps reach 2.2 eV, it fell short of all 14 measured coefficients, typically by a third. Our checks add no k-points between the lines that a note describes, so a value can occasionally be off by several times what they show, above all where many bands cross near an edge, as in a supercell."}, "notes": ["Each mass is that of one parabolic band with as many electrons and the same conductivity or Seebeck coefficient.", "The values without an axis are for grains of all orientations side by side.", "While one sign of carrier conducts, the coefficient depends on how the relaxation time changes with energy, and not on its length. The second set of values has scattering in proportion to the density of states, which in doped crystals missed measurements by more, nearly always falling short, and sometimes had the wrong sign.", "The highest power factor is sought among the dopings of 10¹⁷ to 10²¹ per cm³ that give the coefficient the carriers' own sign, and leave the Fermi level within 0.5 eV of the gap.", "Doping only moves the Fermi level in the static crystal's bands, which is crude at 10²¹ per cm³. Phonon drag and polarons are left out, and whether the crystal can be so doped or so heated isn't calculated.", "The remaining notes are on the crystal's structure and ground state.", "The gap in r²SCAN+rVV10 is typically 20 to 30% too narrow, by our tests.", "With spin–orbit coupling a gap in r²SCAN+rVV10 is usually too narrow, so it needn't be nearer the real one than the gap without."], "values": {"net_doping_per_cm3": [1e+18, 1e+19, 1e+20, 1e+21], "seebeck_coefficient_microvolt_per_K": {"300 K": [-489, -294, -120, -30], "600 K": [-579, -382, -193, -58], "900 K": [-632, -434, -241, -84]}, "seebeck_coefficient_with_scattering_by_density_of_states_microvolt_per_K": {"300 K": [-445, -251, -88, -17], "600 K": [-533, -336, -152, -34], "900 K": [-584, -387, -196, -52]}, "seebeck_coefficient_by_axis_microvolt_per_K": {"a": {"300 K": [-489, -294, -120, -30], "600 K": [-579, -382, -193, -59], "900 K": [-632, -435, -242, -86]}, "c": {"300 K": [-490, -294, -120, -30], "600 K": [-580, -382, -193, -57], "900 K": [-632, -434, -240, -79]}}, "conductivity_over_relaxation_time_1e18_per_ohm_m_s": {"300 K": [0.072, 0.71, 7.0, 64], "600 K": [0.07, 0.7, 6.9, 63], "900 K": [0.068, 0.68, 6.7, 62]}, "conductivity_over_relaxation_time_by_axis_1e18_per_ohm_m_s": {"a": {"300 K": [0.073, 0.72, 7.1, 65], "600 K": [0.071, 0.71, 7.0, 64], "900 K": [0.069, 0.69, 6.8, 63]}, "c": {"300 K": [0.069, 0.69, 6.8, 62], "600 K": [0.068, 0.68, 6.7, 61], "900 K": [0.066, 0.66, 6.5, 59]}}, "undoped_seebeck_coefficient_microvolt_per_K": {"900 K": -540}, "undoped_seebeck_coefficient_with_scattering_by_density_of_states_microvolt_per_K": {"900 K": -389}, "undoped_seebeck_coefficient_by_axis_microvolt_per_K": {"a": {"900 K": -311}, "c": {"900 K": -1310}}, "undoped_conductivity_over_relaxation_time_1e18_per_ohm_m_s": {"900 K": 2e-05}, "undoped_conductivity_over_relaxation_time_by_axis_1e18_per_ohm_m_s": {"a": {"900 K": 2.3e-05}, "c": {"900 K": 1.4e-05}}, "undoped_carriers_of_each_sign_per_cm3": {"900 K": 210000000000000.0}, "fermi_level_above_the_conduction_band_bottom_eV": {"300 K": [-0.08, -0.02, 0.07, 0.35], "600 K": [-0.22, -0.1, 0.04, 0.35], "900 K": [-0.38, -0.2, 0.0, 0.34]}, "conductivity_mass_in_electron_masses": {"300 K": [0.39, 0.39, 0.4, 0.44], "600 K": [0.4, 0.4, 0.41, 0.45], "900 K": [0.41, 0.41, 0.42, 0.45]}, "seebeck_mass_in_electron_masses": {"300 K": [0.97, 0.97, 0.97, 0.99], "600 K": [0.97, 0.97, 0.98, 0.99], "900 K": [0.98, 0.98, 0.98, 0.98]}, "highest_power_factor_over_relaxation_time_1e10_W_per_m_K2_s": {"300 K": 10, "600 K": 28, "900 K": 50}, "doping_at_that_power_factor_per_cm3": {"300 K": 8e+19, "600 K": 2e+20, "900 K": 4e+20}, "seebeck_coefficient_at_that_power_factor_microvolt_per_K": {"300 K": -135, "600 K": -136, "900 K": -138}, "gap_of_these_bands_eV": 2.06}, "structure": {"cell": {"a": 4.396, "c": 10.84}, "sites": [["Sr", "1a", 0, 0, 0], ["Sr", "2d", "1/3", "2/3", 0.3116], ["Te", "1b", 0, 0, 0.5], ["S", "2d", "1/3", "2/3", 0.8441]], "relaxed_in": "r²SCAN+rVV10", "starting_structure": "a calculated one from the Open Quantum Materials Database"}, "ground_state": {"method": "r²SCAN+rVV10", "program": "dft", "energy_above_hull_meV_per_atom": 37, "magnetic_order": "none"}, "notes_on_the_results": {"notes": ["The bands are r²SCAN's, corrected by a fit to HSE06's own levels at 54 k-points. Near the edges the fit misses a point that is left out of it by about 1 meV, on average.", "The bands have a gap of 2.06 eV, against a gap of 1.69 eV in r²SCAN with spin–orbit coupling.", "Within 0.3 eV of their bottom, the conduction bands have minima at M (3 valleys). Valleys with a barrier of under 15 meV between them count as one. Where two bands cross, the interpolation can make the crossing look like a valley.", "The sums count the calculated bands' states within 1.2 eV of the band edges, with BoltzTraP2's limit on the Fermi function's argument (fd._FD_XMAX) set to 60. For the second set, our script finds the mean squared velocity at each energy in bins of 0.005 meV, on up to eight randomly shifted k-meshes.", "BoltzTraP2 interpolated the bands from 450 k-points that symmetry leaves distinct, and misses further points near the edges by about 1 meV. The crystal's lattice planes lie up to 10.8 Å apart, so each k-point near a band edge was put on a line of 12 across the zone, at right angles to those planes. As a check, the sums were repeated with lines of half as many, and with a Fourier series that is smoother from one line to the next, each time with other random shifts. That changes the given tables of Seebeck coefficients and conductivities by 1% or less, with a coefficient's size taken as at least 86 μV/K and at most 500.", "The undoped values hang on the gap, and the coefficient above all on the assumption that electrons and holes have the same relaxation time. At 900 K they hold only for a perfect crystal, since a real one's defects can outnumber so few carriers. At 300 and 600 K so few carriers cross the gap that they aren't given."]}, "run_times": {"this_property": ["r²SCAN single point, 2 runs (6 atoms): 6 s (81 k-points) and 8 s (243 k-points) on 4 vCPUs (AMD EPYC).", "r²SCAN single point with band energies, 2 runs (6 atoms, 81 k-points): 7 s (bands at 11 k-points) and 10 s (bands at 58 k-points) on 4 vCPUs (AMD EPYC).", "r²SCAN+SOC single point with band energies, 3 runs (6 atoms, 81 k-points): from 5 s (bands at 31 k-points) to 15 s (bands at 93 k-points) on 16 vCPUs (AMD EPYC), summing to 35 s.", "r²SCAN+SOC single point with band energies, 2 runs (6 atoms, 81 k-points): 9 s (bands at 2 k-points) and 12 s (bands at 7 k-points) on 4 vCPUs (Intel Xeon).", "Gaussian-process model of a hybrid's correction to the bands, 3 runs: 1 s each on 4 vCPUs (AMD EPYC), summing to 3 s.", "HSE06+SOC single point with band energies, 2 runs (6 atoms, 36 k-points, light settings): 50 s (bands at 20 k-points) and 55 s (bands at 27 k-points) on 16 vCPUs (AMD EPYC).", "r²SCAN+SOC single point with band energies, 2 runs (6 atoms, 81 k-points, bands at 130 k-points): 68 to 77 s each on 16 vCPUs (Intel Xeon).", "BoltzTraP2, band interpolation and Boltzmann transport, 3 runs (6 atoms, 5 bands): from 9 s to 11 s (both of those: 450 irreducible k-points) on 4 vCPUs (AMD EPYC), summing to 30 s.", "BoltzTraP2, band interpolation and search for valleys (6 atoms, 5 bands, 196 irreducible k-points): 3 s on 4 vCPUs (AMD EPYC).", "Together these used 82 vCPU-minutes."]}}